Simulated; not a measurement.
{"formula": "Ca2SnS4", "space_group": "Cmmm", "property": "refractive index and optical absorption", "method": {"name": "r²SCAN+rVV10 by independent particles, moved to HSE06's gap, without excitons, local fields, phonons or spin–orbit coupling", "program": "dft", "known_error": "In our tests on 54 crystals with direct gaps over 1.2 eV, it missed the refractive index measured below the gap by 3% on average, while Abbe numbers were about a quarter too high, and absorption near the edge was often only half the measured."}, "notes": ["The onsets share the error of HSE06's gap. In our tests on 150 semiconductors to which it gave 1 to 4 eV, HSE06 missed the measured gap by 0.3 eV on average, and was up to about 1 eV too narrow in ionic ones.", "The remaining notes are on the crystal's structure and ground state.", "The gap in r²SCAN+rVV10 is typically 20 to 30% too narrow, by our tests."], "caution": "Some of these results are doubtful; see the notes after them.", "values": {"refractive_index_at_long_wavelengths": 2.27, "electronic_permittivity": 5.16, "refractive_index_at_589_nm": 2.44, "refractive_index_at_589_nm_by_polarisation": {"along a": 2.39, "along b": 2.41, "along c": 2.51}, "birefringence_at_long_wavelengths": 0.091, "birefringence_at_589_nm": 0.121, "abbe_number": null, "onset_of_direct_absorption_at_1_per_μm_eV": 2.3, "onset_above_band_gap_eV": 0.24, "onset_of_direct_absorption_at_10_per_μm_eV": 3.47, "direct_absorption_at_589_nm_per_μm": 0.19, "efficiency_of_an_ideal_solar_cell_0.5_μm_thick_by_direct_absorption_percent": 15.3}, "structure": {"cell": {"a": 8.091, "b": 11.235, "c": 3.836}, "sites": [["Ca", "4e", 0.25, 0.25, 0], ["Sn", "2c", 0.5, 0, 0.5], ["S", "4g", 0.2807, 0, 0], ["S", "4j", 0, 0.2699, 0.5]], "relaxed_in": "r²SCAN+rVV10", "starting_structure": "a calculated one from the Materials Project"}, "ground_state": {"method": "r²SCAN+rVV10", "program": "dft", "energy_above_hull_meV_per_atom": 31, "magnetic_order": "none"}, "notes_on_the_results": {"notes": ["Every transition is moved up by 0.62 eV, which makes the least direct gap 2.06 eV, as in HSE06. That is also its band gap.", "The transition across r²SCAN+rVV10's least direct gap, at Γ, is weak: its Kane energy 2|p|²/m is 0.35 eV, as a mean over polarisations (0.00 along a, 0.00 along b and 1.1 along c). The first transition at that point whose mean Kane energy is 1 eV or more lies 0.22 eV higher.", "Some polarisation reaches 1 per μm at 2.22 eV, and at 2.32 eV all of them do, a spread of 0.10 eV. By axis, it is first reached at 2.32 eV along a, 2.29 eV along b and 2.22 eV along c.", "Up to 9 eV, the mean ε₂, smoothed by 0.1 eV, has peaks of 11 at 6.6 eV and 9.2 at 7.4 eV.", "Light of 589 nm lies above the direct gap, so the index there is the real part of a complex one, which we haven't tested and which can change fast with the wavelength. The mean index rises by 0.1160 from 656 to 486 nm, for an Abbe number of 12.4, which doesn't count, since the crystal absorbs at or near those wavelengths.", "Sunlight (AM1.5G) offers 13.2 mA/cm² above the band gap of 2.06 eV, of which a film 500 nm thick on a mirror, with no reflection at its front, absorbs 9.5. With only the radiative loss of a perfect absorber with that gap, a film's efficiency would be 15.3%.", "The remaining notes are on the crystal's structure and ground state.", "Another structure of this formula, one from the Materials Project in space group Pbam, lies 13 meV per atom below the crystal.", "Another structure of this formula, one from the Materials Project in space group Pnma, lies 9 meV per atom below the crystal."]}, "run_times": {"this_property": ["HSE06 single point with band energies (7 atoms, 105 k-points, bands at 6 k-points): 24 s on 16 vCPUs (AMD EPYC).", "r²SCAN+rVV10 single point with independent-particle optics (7 atoms, 96 k-points, 24-point k-mesh for the optics, 72 bands, k·p interpolation between the k-points): 29 s on 4 vCPUs (AMD EPYC).", "r²SCAN+rVV10 single point with independent-particle optics (7 atoms, 96 k-points, 1 k-point for the optics, 22 empty bands): 13 s on 4 vCPUs (AMD EPYC).", "Together these used 9.2 vCPU-minutes."]}}